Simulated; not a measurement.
{"formula": "La2Ta2O7F2", "space_group": "C2/m", "property": "refractive index and optical absorption", "method": {"name": "r²SCAN by independent particles, moved to HSE06's gap, without excitons, local fields, phonons or spin–orbit coupling", "program": "dft", "known_error": "In our tests on 54 crystals with direct gaps over 1.2 eV, it missed the refractive index measured below the gap by 3% on average, while Abbe numbers were about a quarter too high, and absorption near the edge was often only half the measured."}, "notes": ["r²SCAN misplaces the f levels of La, so the transitions from or to them are unreliable.", "The onsets share the error of HSE06's gap. In our tests on 35 oxides of early transition metals to which it gave over 4 eV, HSE06's gap was always wider than the measured one, mostly an edge of absorption, by 1.0 eV on average.", "The remaining notes are on the crystal's structure and ground state.", "In a wide-gap oxide of Ti, V, Nb, Ta, Mo or W, the gap in r²SCAN is typically 0 to 15% below the measured edge of absorption, by our tests."], "caution": "Some of these results are doubtful; see the notes after them.", "structure": {"cell": {"a": 15.532, "b": 3.915, "c": 6.719, "beta": 114.54}, "sites": [["La", "4i", 0.2991, 0, 0.3013], ["Ta", "4i", 0.0377, 0, 0.3073], ["O", "2a", 0, 0, 0], ["O", "4i", 0.0823, 0, 0.6634], ["O", "4i", 0.1757, 0, 0.4279], ["O", "4i", 0.4531, 0, 0.6588], ["F", "4i", 0.2884, 0, 0.9193]], "relaxed_in": "r²SCAN", "starting_structure": "a guess, made by putting other elements into another crystal's structure, and relaxing or resizing it with learned potentials"}, "values": {"refractive_index_at_long_wavelengths": 1.96, "electronic_permittivity": 3.84, "refractive_index_at_589_nm": 2.0, "refractive_index_at_589_nm_by_polarisation": {"nearly perpendicular to the ab plane": 1.96, "at 6° from a": 2.01, "along b": 2.03}, "birefringence_at_long_wavelengths": 0.062, "birefringence_at_589_nm": 0.072, "abbe_number": 35, "onset_of_direct_absorption_at_1_per_μm_eV": 5.1, "onset_above_band_gap_eV": 0.44, "onset_of_direct_absorption_at_10_per_μm_eV": 5.26, "direct_absorption_at_589_nm_per_μm": 0, "efficiency_of_an_ideal_solar_cell_0.5_μm_thick_by_direct_absorption_percent": 0.0}, "ground_state": {"method": "r²SCAN", "program": "dft", "energy_above_hull_meV_per_atom": 0, "magnetic_order": "none"}, "notes_on_the_results": {"notes": ["Every transition is moved up by 1.04 eV, which makes the least direct gap 5.04 eV, as in HSE06. The band gap in HSE06 is 4.65 eV, and without phonons nothing is absorbed between the two.", "The transition across r²SCAN's least direct gap, at Γ, is weak: its Kane energy 2|p|²/m is 0.16 eV, as a mean over polarisations. The first transition at that point whose mean Kane energy is 1 eV or more lies 1.16 eV higher.", "Some polarisation reaches 1 per μm at 5.05 eV, and at 5.21 eV all of them do, a spread of 0.16 eV. The first polarisation lies along b and the last along a, 90° apart.", "Up to 12 eV, the mean ε₂, smoothed, has peaks of 4.9 at 6.6 eV and 4.7 at 10.8 eV.", "Spin–orbit coupling, which is left out, narrows the least direct gap by 0.07 eV, and may move the onsets by as much."]}, "run_times": {"this_property": ["HSE06 single point with band energies (13 atoms, 36 k-points, bands at 4 k-points): 15 s on 16 vCPUs (AMD EPYC).", "r²SCAN single point with independent-particle optics, 2 runs (13 atoms, 96 k-points): 20 s (1 k-point for the optics, 58 empty bands) and 8.3 min (74 empty bands) on 4 vCPUs (AMD EPYC).", "Together these used 39 vCPU-minutes."]}}